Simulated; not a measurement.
{"formula": "Y5IrGe2", "space_group": "Pnma", "property": "Mössbauer parameters", "of": {"nucleus": "193Ir"}, "method": {"name": "r²SCAN", "program": "dft", "known_error": "These runs use's own PAW data, which differ from the ground state's."}, "notes": ["Spin–orbit coupling is left out, which can move the gradients at and beside Ir. In our tests it moved some heavy elements' by next to nothing, and Bi's in Bi₂Se₃ by over half."], "structure": {"cell": {"a": 12.051, "b": 8.683, "c": 7.641}, "sites": [["Y", "4c", -0.0006, 0.25, 0.0359], ["Y", "4c", 0.2176, 0.25, 0.3272], ["Y", "4c", 0.2975, 0.25, 0.8482], ["Y", "8d", 0.076, 0.0302, 0.6793], ["Ir", "4c", 0.4908, 0.25, 0.0611], ["Ge", "8d", 0.1702, 0.5046, 0.055]], "relaxed_in": "r²SCAN", "starting_structure": "a guess, made by putting other elements into another crystal's structure, and relaxing or resizing it with learned potentials"}, "values": {"sites": {"Ir": {"isomer_shift_mm_per_s": 3.01, "quadrupole_splitting_mm_per_s": 5.97, "Vzz_1e21_V_per_m2": 36.1, "asymmetry": 0.68, "Vzz_axis": "along b"}}}, "ground_state": {"method": "r²SCAN", "program": "dft", "energy_above_hull_meV_per_atom": 10, "magnetic_order": "none"}, "notes_on_the_results": {"notes": ["The parameters are for atoms at rest. Velocities are for the γ ray of 73 keV. The splitting has the sign of eQVzz, for the ground level's tabulated quadrupole moment Q of +751 mb (Stone, IAEA, INDC(NDS)-0833, 2021).", "By Löwdin's projections in the DFT code, Ir's d orbitals hold 8.12 electrons, and dxy + dx²−y² − (dxz + dyz)/2 − dz² is 0.00, with z along the axis of Vzz. These counts move charge from anions to cations, so they compare only between sites with like neighbours, and to about 0.03 electron. A positive imbalance makes Vzz more positive, but uneven p orbitals, which aren't counted, often outweigh it.", "The isomer shift is against Ir metal, from the density at the nucleus by a straight line that is fitted to the measured shifts of 7 sites. So few sites make the known error itself unsure, and five of them are complex ions, which we calculated in salts of our own choice."]}, "run_times": {"this_property": ["r²SCAN single point with electric field gradients (32 atoms, 120 k-points): 5.8 min on 4 vCPUs (Intel Xeon).", "r²SCAN single point with electric field gradients on a coarser k-mesh as a check (32 atoms, 72 k-points): 1.7 min on 4 vCPUs (Intel Xeon).", "r²SCAN single point (32 atoms, 120 k-points): 32 s on 16 vCPUs (AMD EPYC).", "Together these used 38 vCPU-minutes."]}}